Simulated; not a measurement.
{"formula": "CuAl5S8", "space_group": "F-43m", "property": "surface energy and band edges", "of": {"face": "(3 1 1)", "terminations": ["S (out of 3 S), with Al at 0.71 Å, 3 S at 1.38 Å, S at 1.56 Å and Cu at 1.82 Å beneath it as cut", "2 S (out of 3 S), with S at 0.14 Å and Al at 0.42 Å beneath it as cut"]}, "method": {"name": "r²SCAN on a slab", "program": "dft"}, "notes": ["The cut shares one plane's atoms unevenly between the two sides, and a face that ends in a whole plane can have very different values.", "The cut breaks 11.0 Al–S (2.30 to 2.48 Å) and 2.4 Cu–S (2.27 Å) bonds per nm², for the two new faces together.", "The slab's two sides differ, so its energy and stress are their means, and any pair of numbers is in the order of the terminations.", "The slab is bare and stoichiometric. A learned potential (PET-OMat) chose its cut.", "The remaining notes are on the crystal's structure and ground state.", "r²SCAN puts Cu's and Ag's filled d levels too high, so such a compound's gap is typically 0.6 to 1.1 eV too narrow, and can close."], "caution": "Some of these results are doubtful; see the notes after them.", "structure": {"cell": {"a": 9.956}, "sites": [["Cu", "4a", 0, 0, 0], ["Al", "4c", 0.25, 0.25, 0.25], ["Al", "16e", 0.6317, 0.6317, 0.6317], ["S", "16e", 0.3832, 0.3832, 0.3832], ["S", "16e", 0.8683, 0.8683, 0.8683]], "relaxed_in": "r²SCAN", "starting_structure": "a calculated one from the Materials Project", "slab": {"atoms": 84, "thickness_A": 18.0, "surface_cell": {"a": 7.04, "b": 12.19, "gamma": 106.8}}}, "values": {"mean_surface_energy_J_per_m2": null, "ionisation_energy_eV": null, "electron_affinity_eV": null}, "ground_state": {"method": "r²SCAN", "program": "dft", "energy_above_hull_meV_per_atom": 0, "magnetic_order": "none"}, "notes_on_the_results": {"notes": ["As cut, the slab has an electric field inside, from a polar cut or from charge that passes between its sides, and it wasn't relaxed. Another termination of this face needn't have one. Such a field tilts a slab's levels, and makes its energy depend on its thickness. So its figures are unreliable, and none is given as a value."], "on_the_method": {"known_error": "None applies, since it gives no value."}}, "run_times": {"this_property": ["The learned potential PET-OMat, first guess at the structure, which DFT may not use (14 atoms): 23 s on 4 vCPUs (AMD EPYC).", "The learned potential PET-OMat, screening and relaxations of candidate slabs, 4 runs (at most 128 atoms): from 57 s (1 face) to 6.2 min (8 faces) on 16 vCPUs, summing to 11 min.", "r²SCAN single point, 20 runs: from 12 s (42 atoms, 9 k-points, cell with vacuum) to 6.9 min (112 atoms, 30 k-points, cell with vacuum) on 16 vCPUs, summing to 42 min.", "r²SCAN single point, 10 runs: from 14 s (14 atoms, 45 k-points) to 6.3 min (14 atoms, 900 k-points) on 4 vCPUs (Intel Xeon), summing to 16 min.", "r²SCAN single point (84 atoms, 6 k-points, cell with vacuum): 4 s on one H100 GPU.", "r²SCAN relaxation in a fixed cell, 5 runs (cell with vacuum): from 39 s (70 atoms, 6 k-points, 5 steps) to 3.9 min (112 atoms, 4 k-points, 8 steps) on 16 vCPUs, summing to 9.9 min.", "r²SCAN relaxation in a fixed cell (42 atoms, 6 k-points, cell with vacuum, 6 steps): 54 s on 4 vCPUs (Intel Xeon 6975P-C).", "r²SCAN single point with band energies, 3 runs (bands at 14 k-points, cell with vacuum): from 66 s (70 atoms, 9 k-points) to 6.7 min (112 atoms, 9 k-points) on 16 vCPUs (Intel Xeon), summing to 12 min.", "r²SCAN single point with band energies, 2 runs (14 atoms, bands at 1 k-point): 6 s (3×3×3 k-mesh) and 10 s (4×4×4 k-mesh) on 4 vCPUs (Intel Xeon).", "HSE06 single point with band energies (14 atoms, 4×4×4 k-mesh, bands at 1 k-point): 21 s on 16 vCPUs (AMD EPYC).", "HSE06 single point, 3 runs (cell with vacuum): from 45 s (42 atoms, 4 k-points) to 4.2 min (70 atoms, 4 k-points) on 16 vCPUs (Intel Xeon), summing to 6.8 min.", "Together these used 23 vCPU-hours and 4 s of an H100.", "These runs were for 7 cuts of its faces together."]}}